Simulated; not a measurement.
{"formula": "Al2(CN2)3", "space_group": "R-3c", "property": "point defect", "of": {"defect": "Ga on Al's site"}, "method": {"name": "HSE06 supercell at one k-point, with the atoms held where r²SCAN left them after a search in PBEsol, and corrected for its size", "program": "VASP 6.6.1, with our DFT code for the band gap and the permittivities, and pydefect 0.10.1 for the correction"}, "notes": ["Charges from +2 to −2 were calculated, in a supercell of 88 atoms whose images lie 10.9 Å apart. There, at one mean-value k-point, away from Γ, VASP relaxed 15 defect structures with PBEsol, and then, with r²SCAN, the best at each charge that the defect held. A relaxation stops, often at its first step in the second functional, once it is predicted to gain under 4 meV more in the first or 8 meV in the second, and that gain is counted. One that runs out of steps may have up to 50 meV left. The size correction (after Kumagai and Oba) uses a static permittivity of 5.9 to 14.1 by axis.", "An electron that might trap itself beside it wasn't sought.", "The remaining notes are on the crystal's structure and ground state.", "The gap in r²SCAN is typically 20 to 30% too narrow, by our tests."], "caution": "Some of these results are doubtful; see the notes after them.", "values": {"stable_charges": null, "transition_levels": null}, "structure": {"cell": {"a": 5.429, "c": 27.472}, "sites": [["Al", "12c", 0, 0, 0.1652], ["C", "18e", 0.3137, 0, 0.25], ["N", "36f", 0.001, 0.3874, 0.54]], "relaxed_in": "r²SCAN", "starting_structure": "a calculated one from the Alexandria database"}, "ground_state": {"method": "r²SCAN", "program": "our DFT code", "energy_above_hull_meV_per_atom": 70, "magnetic_order": "none"}, "notes_on_the_results": {"notes": ["VASP then ran HSE06 on three of the defect's structures and on the perfect cell, with the atoms held. Those are the states that were stable in r²SCAN or might become so, and the hybrid hasn't tested any other charge. The valence-band top is the perfect cell's highest level, moved by r²SCAN's step from its k-point to the true top, and the gap of 4.2 eV is HSE06's by our DFT code.", "Its levels in HSE06 aren't settled, since the study in r²SCAN, with self-interaction taken out, traps a hole on it, and the hybrid binds it less than that study does, and by under 0.6 eV if at all, on a structure from that study.", "Counting from the valence-band top, the study from r²SCAN's energies, in the same gap, has (+1/0) at 0.34 eV. That study's energy at a charge of +1 isn't plain r²SCAN's, whose self-interaction tends to spread a carrier. The trapped hole's energy is taken from its orbital, as calculated in the same structure without that carrier. Not all of that study's levels are settled.", "These further numbers aren't settled. By HSE06's own states, at +1, 0 and −1, (+1/0) lies 0.10 eV inside the valence band, and the charge is 0 throughout the gap. The energy of so spread a hole depends on the cell. At its one k-point, the perfect crystal's highest filled level lies 0.07 eV below the valence-band top, and the hole gains up to 0.14 eV by exchange with itself."], "on_the_method": {"known_error": "This sort of defect wasn't checked systematically, but donors' levels deeper than 0.1 eV were 0.3 eV from measured ones on average, and anion vacancies' 0.5 eV."}}, "run_times": {"this_property": ["Our DFT code, r²SCAN single point (22 atoms, 49 k-points): 4 s on 4 vCPUs (AMD EPYC 9R45).", "Our DFT code, HSE06 single point with band energies (22 atoms, 25 k-points, bands at 2 k-points): 28 s on 16 vCPUs (AMD EPYC).", "Our DFT code, r²SCAN single point with band energies (22 atoms, 108 k-points, bands at 4 k-points): 8 s on 4 vCPUs (AMD EPYC).", "Our DFT code, r²SCAN DFPT Γ-point phonons, permittivity and Born charges with their ground state (22 atoms, 49 k-points, further k-points of its own for the field's response): 25 s on 16 vCPUs (AMD EPYC).", "pydefect, finite-size charge corrections, 20 runs: 2 to 5 s each on 4 vCPUs (AMD EPYC), summing to 44 s.", "Its runs, timed or not, include those on the perfect crystal, and the semilocal search for the defect's structures."]}}